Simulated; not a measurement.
{"series": "Binding of L, with a charge of −2, to give Pt(II) with 2 × L, at a net charge of −2", "what_changes": "the ligand L", "about": "These values are gathered from the members' own records, and the series may have further members that aren't given here. A pair of members is compared in the methods that have both. The methods disagree on it if two put it in opposite orders, each by more than any stated margin, and it's otherwise too close to tell if one is within that margin. Signs are counted likewise. A percentage is null where the mean size is within the margin. Agreement between methods doesn't show that they're right.", "quantities": [{"quantity": "log₁₀ K of binding, with 12 outer waters", "methods_and_checks": ["Single points in def2-TZVPD and SMD water, with any CCSD(T) in a local approximation (DLPNO) and near its basis limit, on B3LYP-D4's structures and vibrations of the lowest forms that a learned potential proposed, at 25 °C. Any CCSD(T) has ωB97M-V's outer waters. All methods share their arrangements, which scatter by about 6 kJ/mol a solute, so small differences between members may be chance. Against 553 binding constants that were measured, or follow from measured constants, ωB97M-V's values with 12 outer waters were 2.5 powers of ten off on average (50% of their mean size), with a mean error of +1.8. The other methods' average misses were: PBE0-D3(BJ) 3.3, r²SCAN-D4 2.9, CCSD(T) 2.5 (on 131). Between like-charged cases that differ only in the ion or the ligand, the 2741 changes were off by 67% of their measured mean size, and 92% of the 1754 of a power of ten or more had the right sign. Within one oxidation state, the 2708 changes were off by 67% of their measured mean size, and 92% of the 1736 of a power of ten or more had the right sign. The check of ωB97M-V, whose marks were 2 powers of ten, 50% and 85%, was missed."], "members": [{"member": "malonate, as C₃H₂O₄²⁻", "note": "[Pt(C₃H₂O₄)(H₂O)₂] + C₃H₂O₄²⁻ ⇌ [Pt(C₃H₂O₄)₂]²⁻ + 2 H₂O. Its record lists a doubt.", "ωB97M-V": 6.4, "PBE0-D3(BJ)": 6.7, "r²SCAN-D4": 5.8, "CCSD(T)": 7.2}, {"member": "oxalate, as C₂O₄²⁻", "note": "[Pt(C₂O₄)(H₂O)₂] + C₂O₄²⁻ ⇌ [Pt(C₂O₄)₂]²⁻ + 2 H₂O.", "ωB97M-V": 4.9, "PBE0-D3(BJ)": 4.7, "r²SCAN-D4": 4.7, "CCSD(T)": 5.6}, {"member": "sulfate, as SO₄²⁻", "note": "[Pt(SO₄)(H₂O)₃] + SO₄²⁻ ⇌ [Pt(SO₄)₂(H₂O)₂]²⁻ + H₂O.", "ωB97M-V": 1.7, "PBE0-D3(BJ)": 2.6, "r²SCAN-D4": 2.2, "CCSD(T)": 2.6}], "agreement": {"margin": 0.5, "all methods": {"on_each_member's_sign": {"agree": 3, "disagree": 0}, "on_each_pair's_order": {"agree": 3, "disagree": 0}}, "PBE0-D3(BJ) against ωB97M-V": {"on_each_member's_sign": {"agree": 3, "disagree": 0}, "on_each_pair's_order": {"agree": 3, "disagree": 0}, "mean_difference": 0.333, "mean_absolute_difference_as_percent_of_the_mean_size": 10.8, "mean_absolute_difference_in_changes_between_members_as_percent_of_their_mean_size": 23.4}, "r²SCAN-D4 against ωB97M-V": {"on_each_member's_sign": {"agree": 3, "disagree": 0}, "on_each_pair's_order": {"agree": 3, "disagree": 0}, "mean_difference": -0.1, "mean_absolute_difference_as_percent_of_the_mean_size": 10.0, "mean_absolute_difference_in_changes_between_members_as_percent_of_their_mean_size": 23.4}, "CCSD(T) against ωB97M-V": {"on_each_member's_sign": {"agree": 3, "disagree": 0}, "on_each_pair's_order": {"agree": 3, "disagree": 0}, "mean_difference": 0.8, "mean_absolute_difference_as_percent_of_the_mean_size": 18.5, "mean_absolute_difference_in_changes_between_members_as_percent_of_their_mean_size": 4.3}}}, {"quantity": "log₁₀ K of binding, with no outer waters", "methods_and_checks": ["Single points in def2-TZVPD and SMD water, with any CCSD(T) in a local approximation (DLPNO) and near its basis limit, on B3LYP-D4's structures and vibrations of the lowest forms that a learned potential proposed, at 25 °C. Each species' form was chosen by ωB97M-V, allowing for outer waters, and so needn't be its lowest without them, or in another method. Against 553 binding constants that were measured, or follow from measured constants, ωB97M-V's values with no outer waters were 9.3 powers of ten off on average (185% of their mean size), with a mean error of +9.3. The other methods' average misses were: PBE0-D3(BJ) 10.0, r²SCAN-D4 10.1, LC-ωPBE-D3(BJ) 10.4, CCSD(T) 9.1 (on 188). Between like-charged cases that differ only in the ion or the ligand, the 2741 changes were off by 121% of their measured mean size, and 93% of the 1754 of a power of ten or more had the right sign. Within one oxidation state, the 2708 changes were off by 120% of their measured mean size, and 93% of the 1736 of a power of ten or more had the right sign. The check of ωB97M-V, whose marks were 2 powers of ten, 50% and 85%, was missed."], "members": [{"member": "malonate, as C₃H₂O₄²⁻", "note": "[Pt(C₃H₂O₄)(H₂O)₂] + C₃H₂O₄²⁻ ⇌ [Pt(C₃H₂O₄)₂]²⁻ + 2 H₂O. Its record lists a doubt.", "ωB97M-V": 17.4, "PBE0-D3(BJ)": 18.4, "r²SCAN-D4": 19.2, "LC-ωPBE-D3(BJ)": 18.2, "CCSD(T)": 18.3}, {"member": "oxalate, as C₂O₄²⁻", "note": "[Pt(C₂O₄)(H₂O)₂] + C₂O₄²⁻ ⇌ [Pt(C₂O₄)₂]²⁻ + 2 H₂O.", "ωB97M-V": 18.2, "PBE0-D3(BJ)": 18.9, "r²SCAN-D4": 20.0, "LC-ωPBE-D3(BJ)": 18.8, "CCSD(T)": 18.9}, {"member": "sulfate, as SO₄²⁻", "note": "[Pt(SO₄)(H₂O)₃] + SO₄²⁻ ⇌ [Pt(SO₄)₂(H₂O)₂]²⁻ + H₂O.", "ωB97M-V": 10.4, "PBE0-D3(BJ)": 11.4, "r²SCAN-D4": 12.5, "LC-ωPBE-D3(BJ)": 10.5, "CCSD(T)": 11.3}], "agreement": {"margin": 0.5, "all methods": {"on_each_member's_sign": {"agree": 3, "disagree": 0}, "on_each_pair's_order": {"agree": 2, "disagree": 0, "too_close_to_tell": 1}}, "PBE0-D3(BJ) against ωB97M-V": {"on_each_member's_sign": {"agree": 3, "disagree": 0}, "on_each_pair's_order": {"agree": 2, "disagree": 0, "too_close_to_tell": 1}, "mean_difference": 0.9, "mean_absolute_difference_as_percent_of_the_mean_size": 5.9, "mean_absolute_difference_in_changes_between_members_as_percent_of_their_mean_size": 3.8}, "r²SCAN-D4 against ωB97M-V": {"on_each_member's_sign": {"agree": 3, "disagree": 0}, "on_each_pair's_order": {"agree": 3, "disagree": 0}, "mean_difference": 1.9, "mean_absolute_difference_as_percent_of_the_mean_size": 12.4, "mean_absolute_difference_in_changes_between_members_as_percent_of_their_mean_size": 3.8}, "LC-ωPBE-D3(BJ) against ωB97M-V": {"on_each_member's_sign": {"agree": 3, "disagree": 0}, "on_each_pair's_order": {"agree": 3, "disagree": 0}, "mean_difference": 0.5, "mean_absolute_difference_as_percent_of_the_mean_size": 3.3, "mean_absolute_difference_in_changes_between_members_as_percent_of_their_mean_size": 9.0}, "CCSD(T) against ωB97M-V": {"on_each_member's_sign": {"agree": 3, "disagree": 0}, "on_each_pair's_order": {"agree": 3, "disagree": 0}, "mean_difference": 0.833, "mean_absolute_difference_as_percent_of_the_mean_size": 5.4, "mean_absolute_difference_in_changes_between_members_as_percent_of_their_mean_size": 2.6}}}, {"quantity": "the product's shortest bond from the centre to that ligand, in Å", "methods_and_checks": ["B3LYP-D4 in C-PCM water, with no outer waters. Each species' form was chosen by ωB97M-V, allowing for outer waters, and so needn't be its lowest without them, or in another method."], "members": [{"member": "malonate, as C₃H₂O₄²⁻", "note": "In [Pt(C₃H₂O₄)₂]²⁻.", "B3LYP-D4": 2.024}, {"member": "oxalate, as C₂O₄²⁻", "note": "In [Pt(C₂O₄)₂]²⁻.", "B3LYP-D4": 2.029}, {"member": "sulfate, as SO₄²⁻", "note": "In [Pt(SO₄)₂(H₂O)₂]²⁻.", "B3LYP-D4": 2.023}]}]}